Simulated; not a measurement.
{"formula": "KTaO3", "space_group": "Pm-3m", "property": "the elastic constants, and the bulk, shear and Young's moduli", "method": {"name": "small strains, starting from the crystal as relaxed in revPBE+D3", "program": "our DFT code", "run_in": "revPBE+D3", "as_run": ["Our DFT code strained the relaxed crystal, in revPBE+D3."], "in_general": "The cell is strained slightly along each independent direction, its atoms are relaxed, and the elastic constants are read from the stresses, in the ground state's own method and magnetic order. The moduli are Hill's means for a dense polycrystal at 0 K. They say how a perfect crystal gives at first, and nothing of when it yields or breaks. Our DFT code, VASP or ABINIT gives the forces and stresses, and our own scripts fit the constants to them. Outside our DFT code they also relax the atoms, and they correct VASP's stress for its cutoff."}, "notes": ["Our DFT code strained the relaxed crystal, in revPBE+D3."], "structure": {"cell": {"a": 4.007}, "sites": [["K", "1a", 0, 0, 0], ["Ta", "1b", 0.5, 0.5, 0.5], ["O", "3c", 0, 0.5, 0.5]], "relaxed_in": "revPBE+D3", "starting_structure": "a measured one from the Crystallography Open Database"}, "values": {"bulk_modulus_in_GPa": 191, "shear_modulus_in_GPa": 126, "Young's_modulus_in_GPa": 311}, "notes_on_the_results": {"notes": ["Elastic constants in GPa (atoms relaxed under strains of about 1%): C₁₁ = 430, C₁₂ = 71.1, C₄₄ = 99.5.", "A polycrystal, by Hill's mean: bulk modulus 191 GPa, shear modulus 126 GPa, Young's modulus 311 GPa, Poisson's ratio 0.23."]}, "run_times": {"this_calculation": ["Our DFT code, revPBE+D3 relaxation in a fixed cell for the elastic constants, 2 runs (5 atoms, 7×7×7 k-mesh, 1 step): 2 to 3 s each on 4 vCPUs."]}}